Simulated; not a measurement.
{"property": "capture of carriers at a defect's level", "host": "β-Si₃N₄", "formula": "Si3N4", "space_group": "P6_3/m", "defect": "O on a site of N next to an interstitial H", "symbol": "O_N–H_i", "level": "(-1/-2)", "lies_on": "site 1 of N's 2 kinds (3 Si at a mean 1.73 Å in the crystal)", "method": "Every value is calculated by DFT, and not measured, in our plane-wave PAW DFT code. Each is under its method's name: the screened hybrid HSE06; DD-r²SCAN, which is r²SCAN with a share of 1/ε∞ = 0.248 of unscreened exact exchange; the middle-range hybrid HISS; or plain r²SCAN, whose gap is too narrow. The cell has 168 sites, on r²SCAN's lattice, with one mean-value k-point and smooth cutoffs centred on 510 eV (HSE06 and HISS) and 540 eV (DD-r²SCAN and r²SCAN). Each charge's start came from a search of many sites, shapes and spins in r²SCAN and HSE06, on an earlier build. HSE06 relaxed those starts. To find two states that a downhill path joins, one charge's structure is then given the other charge and relaxed. Each method relaxed both states at those spins, and followed each along the line through the minima, with closed shells kept unpolarised. Lower electronic states were searched for at both minima's structures, and not at the other points. The points take a looser SCF tolerance than the default, which moved a test's energy by under 0.2 meV. Where the carrier leaves its orbital on the defect, the difference of the two curves is extended as a straight line. Levels have Kumagai and Oba's correction (Phys. Rev. B 89, 195205), and count from that method's own band edges. The ions beyond the cell are added, as a second vibration that a point charge displaces, to the relaxation energies, Huang–Rhys factors, light, barriers and cross-sections. Cross-sections follow Alkauskas, Yan and Van de Walle (Phys. Rev. B 90, 075202), on each method's anharmonic curves. All take HSE06's electron–phonon coupling with the bands within 26 meV of the edge, uncorrected for the cell's charge, and a point charge's Sommerfeld factor at HSE06's harmonic mean mass. That analysis is by our own code. There is no spin–orbit coupling, dispersion term, vibrational entropy or narrowing of the gap by vibrations.", "lab_check": {"result": "This kind missed most of the marks that were set before it was compared with measurements. Only its levels passed. The figures are HSE06's, mostly for Si, Ge and GaN, and no gate oxide or silicon nitride was checked.", "levels": "Passed in HSE06 and DD-r²SCAN, and missed in the other two. 55 of 57 were found, and missed by 0.13 eV on average (10% of the gap), and by up to 0.67. DD-r²SCAN's missed by 0.13, HISS's by 0.18 and r²SCAN's by 0.28. Differences within a host missed by 0.14 eV, which is 90% of their mean size, though those over 0.2 eV had the right sign in 93% of pairs. The only three in oxides (Ga₂O₃ and ZnO) were all about 0.4 eV too shallow (34 to 71% of their depth). HSE06's gaps of GaN and AlN are 8% too narrow, and the other hybrids' 5 to 16% too wide. Oxides' gaps may be further off.", "relaxation_energies": "Missed. 20 were too large by 0.17 eV on average (53% of the measured mean), as an offset and not a factor, and the other hybrids' were larger still. In GaN about 0.07 eV of that comes from how the measured ones are defined. Changes within a host were good to 28%, and those over 0.1 eV had the right sign in 96% of pairs. Ten phonon energies were 37% too low, largely as they leave out the ions beyond the cell.", "light": "Missed. All 16 energies were too low, by 0.45 eV on average (17%; DD-r²SCAN's missed by 12% and HISS's by 11%) and by up to 1.3 in ZnO, though changes over 0.2 eV within a host all had the right sign. Ten widths in GaN were within 11% on average, but their order was unreliable.", "cross_sections": "Missed badly. 30 of 44 got a value. The 16 that release under three times their relaxation energy were off by a median factor of 10, and by up to 10⁵. The other 14 were off by a median factor of about 6,000, and by up to 10¹⁰ or more, nearly all too low, as were all 7 at attractive centres.", "barriers": "Missed. The cross-sections' own had a value for only 11, which missed by 0.02 eV on average, or as much as their size. Of the 16 classical barriers on the curves, 8 were under 0.1 eV, and the rest were 0.12 to 2.3 eV. So a high barrier or a small cross-section here doesn't show that the real capture is slow."}, "known_error": "A random sample, of 69 levels of 25 defects, was repeated in HSE06 in a cell about twice as large, at one k-point. In gaps over 2 eV the levels moved by 0.3% of the gap on average, the relaxation energies by 1.5% of their mean and the barriers by 5% of theirs. In narrower gaps those were 1.3%, 7% and 27%, the last mostly in a few cases. Cross-sections typically moved under twofold, but at worst by over 10⁵ (in Ge). By the later, fuller set of those repeats, about one in nine distances between the minima, and one in seven Huang–Rhys factors, moved by 10% or more. Searching 26 crossings in all coordinates changed their barriers by about 20% of their mean, and lowered 5 by over 0.1 eV. In a small cell, VASP's HSE06 repeated 172 sums of the two relaxation energies to 0.3% of their mean in the wider gaps, and to 0.5% in the narrower. In one more it ended in another electronic state, and was 55% higher. A barrier that rests on an extended curve is rough. Searching 61 defects again, with three times the random moves, found a lower state at 7 of their 183 stable charges (4%).", "definitions": "Q is the mass-weighted distance along the straight line from the higher charge's minimum (x = 0) to the lower's (x = 1). A charge's relaxation energy is its energy at the other's structure above its own minimum. Its phonon energy is from the cell's curvature along Q about that minimum, and its Huang–Rhys factor counts the phonons in its relaxation. A barrier on the curves is the least classical energy at which the two states meet, with the carrier at its band's edge. Tunnelling or a crossing off the line can make a real activation energy far lower, and a repulsive centre's field adds to it. Marcus's is (released − λ)²/4λ, for the mean relaxation energy λ, where the two are within twofold. A capture is inverted if it releases more than the final charge's relaxation energy. Light's energies are vertical ones, between the level and that band's edge. They're given where they lie in the gap and both charges keep the carrier on the defect, and don't show that it glows. A width is at half height, for a Gaussian. It takes one vibration along the line for all those in the cell, and so is narrower than they would give wherever soft and stiff ones both take part. A cross-section is for direct capture by many phonons alone, into one final structure, and is the coefficient over √(3kT/m), with the density-of-states mass. It leaves out capture through excited or hydrogen-like states, other vibrations, Auger capture and light, so a real one can be far larger. The carrier is taken to be in its band, though many oxides trap holes by themselves. A host's atom between the sites, with an empty site beside it, has sometimes just swung aside by about 1 Å, with its bonds whole. A small v is a vacancy.", "notes_with_values_in_HSE06_unless_they_name_another_method": ["Some of these results are doubtful; see the notes after them."], "band_gap_eV": {"HSE06": 5.77, "DD-r²SCAN": 6.95, "HISS": 6.62, "r²SCAN": 4.99}, "level_above_valence_band_eV": {"HSE06": 5.34, "DD-r²SCAN": 6.08, "HISS": 6.07, "r²SCAN": 4.77}, "distance_between_the_minima_u½Å": {"HSE06": 2.64, "DD-r²SCAN": 2.62, "HISS": 2.6, "r²SCAN": 2.66}, "longest_move_of_an_atom_Å": {"HSE06": 0.28, "DD-r²SCAN": 0.28, "HISS": 0.28, "r²SCAN": 0.28}, "part_of_each_relaxation_energy_from_ions_beyond_the_cell_eV": 0.21, "states": [{"charge": -1, "net_spin_μB": 1, "structure_in_HSE06": "One Si lies between the sites, with 1 H at 1.47 Å and 3 N at 1.72 to 1.74 Å. One O lies on a 3-fold site of N, with 2 Si at 1.62 to 1.66 Å. One H lies between the sites, with 1 Si at 1.47 Å. A 4-fold site of Si is empty, 1.13 Å from the Si, 1.93 Å from the O and 2.59 Å from the H.", "relaxation_energy_eV": {"HSE06": 2.05, "DD-r²SCAN": 2.16, "HISS": 2.23, "r²SCAN": 2.03}, "phonon_energy_meV": {"HSE06": 45, "DD-r²SCAN": 48, "HISS": 49, "r²SCAN": 45}, "Huang_Rhys_factor": {"HSE06": 42.0, "DD-r²SCAN": 42.0, "HISS": 43.0, "r²SCAN": 43.0}}, {"charge": -2, "net_spin_μB": 0, "structure_in_HSE06": "One Si lies between the sites, with 1 H at 1.46 Å and 3 N at 1.72 to 1.74 Å. One O lies on a 3-fold site of N, with 2 Si at 1.61 to 1.68 Å. One H lies between the sites, with 1 Si at 1.46 Å. A 4-fold site of Si is empty, 1.15 Å from the Si, 1.91 Å from the O and 2.61 Å from the H. Of the host's other atoms, these have drawn together: Si–Si from 3.05 to 2.53 Å, Si–Si from 2.91 to 2.40 Å and Si–Si from 3.05 to 2.53 Å.", "relaxation_is_a_rough_one_from_an_extended_curve_in": "HSE06 and r²SCAN", "relaxation_energy_eV": {"HSE06": 1.66, "DD-r²SCAN": 1.67, "HISS": 1.68, "r²SCAN": 1.55}, "phonon_energy_meV": {"HSE06": 53, "DD-r²SCAN": 54, "HISS": 55, "r²SCAN": 52}, "Huang_Rhys_factor": {"HSE06": 29.0, "DD-r²SCAN": 29.0, "HISS": 29.0, "r²SCAN": 27.0}}], "electron_capture": {"reaction": "O_N–H_i(-1) + e⁻ → O_N–H_i(-2)", "centre": "repulsive", "energy_released_eV": {"HSE06": 0.43, "DD-r²SCAN": 0.87, "HISS": 0.55, "r²SCAN": 0.22}, "Marcus's_barrier_eV": {"HSE06": 0.27, "DD-r²SCAN": 0.14, "HISS": 0.25, "r²SCAN": 0.34}, "absorbed_light_that_frees_the_carrier_eV": {"HSE06": 2.48, "DD-r²SCAN": 3.03, "HISS": 2.78, "r²SCAN": 2.25}, "direct_multiphonon_cross_section_at_300_K_cm²": {"HSE06": 1.1e-21, "DD-r²SCAN": 2.4e-19, "HISS": 2.2e-21, "r²SCAN": 4.2e-23}, "its_range_among_the_hybrids_in_decades": 2.3, "in_HSE06": {"coupling_eV_per_u½Å": 0.047, "coupling_taken_at": "O_N–H_i(-2)", "Sommerfeld_factor_at_300_K": 0.0019, "coefficient_at_300_K_cm³_per_s": 1.5e-14, "cross_section_cm²": {"150 K": 1.4e-24, "450 K": 3.2e-20}, "its_activation_energy_near_300_K_eV": 0.24}}, "hole_capture": {"reaction": "O_N–H_i(-2) + h⁺ → O_N–H_i(-1)", "centre": "attractive", "energy_released_eV": {"HSE06": 5.34, "DD-r²SCAN": 6.08, "HISS": 6.07, "r²SCAN": 4.77}, "barrier_rests_on_an_extended_curve_in": "HSE06, DD-r²SCAN, HISS and r²SCAN", "barrier_on_the_curves_eV": {"DD-r²SCAN": "over 2.5", "HISS": "over 2.5"}, "Marcus's_barrier_eV": {"HSE06": 1.63, "DD-r²SCAN": 2.27, "HISS": 2.17, "r²SCAN": 1.24}, "emitted_light_eV": {"HSE06": 3.28, "DD-r²SCAN": 3.92, "HISS": 3.84, "r²SCAN": 2.73}, "its_width_at_0_K_eV": {"HSE06": 0.8, "DD-r²SCAN": 0.83, "HISS": 0.85, "r²SCAN": 0.8}, "doubts_on_the_cross_section": "An attractive centre often captures much faster through its hydrogen-like states.", "direct_multiphonon_cross_section_at_300_K_cm²": {"HSE06": "under 1e-24", "DD-r²SCAN": "under 1e-24", "HISS": "under 1e-24", "r²SCAN": 4.8e-22}, "in_HSE06": {"coupling_eV_per_u½Å": 0.09, "coupling_taken_at": "O_N–H_i(-2)", "Sommerfeld_factor_at_300_K": 41.0}}, "agreement_between_methods": {"the_level_lies": {"in the gap's upper half": "HSE06, DD-r²SCAN, HISS and r²SCAN"}, "the_lower_barrier_on_the_curves_is": {"the electron's": "HSE06, DD-r²SCAN, HISS and r²SCAN"}, "the_electron's_capture_is": {"not inverted": "HSE06, DD-r²SCAN, HISS and r²SCAN"}, "the_hole's_capture_is": {"inverted": "HSE06, DD-r²SCAN, HISS and r²SCAN"}, "range_of_λ_among_the_hybrids_as_percent_of_its_mean": 5}, "atoms_in_HSE06": {"orbital_that_takes_the_carrier": "By Löwdin's projections at x = 0.5 and one k-point, which can make like atoms differ, it has 21% on Si3 (mostly p), 19% on Si4 (mostly p), 9% on Si5 (mostly p), 8% on N5 (mostly p), 8% on N6 (mostly s) and 7% on N8 (mostly s), and 7% on the half of the atoms that is furthest from the defect.", "columns": "atom | place at x = 0, in Å from the defect's middle | move to x = 1, in Å | moments at x = 0 and 1, in μB | Bader charges likewise", "nearest_atoms": ["Si1 | 0.54 -0.41 -0.01 | 0.03 0.00 0.01 | 0.00 0.00 | 3.10 3.10", "O1 | -1.95 1.34 0.03 | 0.00 -0.04 -0.02 | 0.04 0.00 | -1.70 -1.69", "H1 | 1.86 -1.04 0.00 | 0.03 0.00 0.05 | 0.00 0.00 | -0.72 -0.73", "Si2 | -1.65 2.92 -0.01 | -0.01 -0.04 -0.01 | 0.01 0.00 | 3.22 3.22", "Si3 | -3.35 0.46 -0.20 | 0.03 -0.11 -0.07 | 0.24 0.00 | 2.92 2.59", "N1 | 0.98 1.25 -0.01 | 0.01 0.00 0.00 | 0.00 0.00 | -2.40 -2.40", "N2 | -0.27 -0.89 -1.47 | 0.07 0.01 -0.01 | 0.01 0.00 | -2.39 -2.40", "N3 | -0.28 -0.89 1.45 | 0.01 0.00 0.00 | 0.00 0.00 | -2.39 -2.39", "N4 | -4.23 0.91 1.37 | 0.00 0.01 0.01 | 0.00 0.00 | -2.37 -2.35", "N5 | -4.37 1.04 -1.48 | 0.01 0.06 0.00 | 0.10 0.00 | -2.52 -2.41", "N6 | -3.26 -1.28 0.02 | -0.06 -0.03 0.17 | 0.07 0.00 | -2.42 -2.43", "Si4 | -3.36 0.44 -2.75 | 0.03 -0.11 0.08 | 0.21 0.00 | 2.99 2.73", "Si5 | -3.21 -2.16 -1.46 | 0.04 0.28 0.00 | 0.04 0.00 | 3.19 2.87", "N7 | -1.85 -3.24 -1.48 | -0.01 0.11 0.00 | 0.00 0.00 | -2.40 -2.39", "N8 | -3.26 -1.28 -2.94 | -0.06 -0.04 -0.17 | 0.05 0.00 | -2.42 -2.44", "N9 | -4.23 0.92 -4.31 | 0.00 0.00 -0.01 | 0.00 0.00 | -2.37 -2.35", "N10 | -4.61 -3.21 -1.47 | 0.03 0.09 0.00 | 0.00 0.00 | -2.39 -2.36", "Si6 | -3.22 -2.20 -4.39 | -0.01 -0.04 -0.09 | 0.02 0.00 | 3.19 3.19"]}, "curves_in_HSE06": {"columns": "x | Q in u½Å | the cell's energy in eV above its own minimum, of O_N–H_i(-1) | of O_N–H_i(-2). Brackets mark a point that the curve leaves out, as one charge's electrons are changing their state there or before it, and a dash one that wasn't obtained.", "points": ["-1.26 | -3.33 | 2.542 | –", "-0.91 | -2.40 | 1.384 | –", "-0.59 | -1.56 | 0.599 | (2.157)", "-0.28 | -0.75 | 0.139 | (1.715)", "0.00 | 0.00 | 0.000 | (1.323)", "0.25 | 0.66 | 0.107 | 0.905", "0.50 | 1.32 | 0.435 | 0.469", "1.00 | 2.64 | 1.846 | 0.000", "1.26 | 3.34 | 3.062 | 0.180", "1.47 | 3.90 | 4.284 | 0.622", "1.69 | 4.48 | (5.766) | 1.421", "1.92 | 5.07 | (7.259) | 2.622"]}, "host_crystal": {"primitive_cell_Å": ["0.0000 0.0000 -2.9061", "3.8027 -6.5865 0.0000", "-7.6055 0.0000 0.0000"], "supercell_matrix": [[0, 2, 1], [0, 1, -1], [-4, -1, 0]], "nearest_image_Å": 13.2, "means_over_directions_in_r²SCAN": {"optical_permittivity": 4.02, "static_permittivity": 7.75, "mean_longitudinal_optical_phonon_meV": 130}, "masses_of_one_band_and_valley_in_HSE06": {"electron": {"density_of_states": 0.71, "harmonic_mean": 0.47}, "hole": {"density_of_states": 1.0, "harmonic_mean": 0.96}}}, "notes_on_the_results": {"notes_with_values_in_HSE06_unless_they_name_another_method": ["O_N–H_i(-1) is never the lowest charge (a negative U), by at least 0.58 eV: 0 and -2 are equal at 5.29 eV from the valence band's edge, though their lowest states and its own aren't all on one kind of site.", "This O_N–H_i(-2) lies 0.62 eV above the lowest that was found at that charge, which lies on site 2 of N's 2 kinds (3 Si at a mean 1.74 Å in the crystal). The level between the two charges' lowest states, which needs a change of site, is at 4.71 eV from the valence band's edge.", "At the other charge's structure O_N–H_i(-2) has a lower electronic state than the one whose values are given: by 0.07 eV in DD-r²SCAN (net spin 2 μB) and 0.08 eV in HISS (net spin 0 μB).", "In the search for starts this pair at -2 lay above its separated parts at every Fermi level, so there it isn't bound, and would last only while they can't move."]}, "run_times": ["HSE06 relaxation and search for lower electronic states in our DFT code, 4 runs (169 atoms): 19 to 28 s each on one H100.", "HSE06 in our DFT code: both charges' relaxations, the points of both curves, and the searches for lower electronic states (169 atoms): 171 s on one H100.", "HSE06 relaxation of the perfect supercell, and band edges in the primitive cell, in our DFT code (168 atoms): 12 s on one H200.", "HSE06 electron–phonon couplings with the band edges in our DFT code (169 atoms): 55 s on one H100.", "DD-r²SCAN in our DFT code: both charges' relaxations, the points of both curves, and the searches for lower electronic states (169 atoms): 312 s on one H100.", "DD-r²SCAN relaxation of the perfect supercell, and band edges in the primitive cell, in our DFT code (168 atoms): 16 s on one H200.", "HISS in our DFT code: both charges' relaxations, the points of both curves, and the searches for lower electronic states (169 atoms): 258 s on one H100.", "HISS relaxation of the perfect supercell, and band edges in the primitive cell, in our DFT code (168 atoms): 27 s on one H200.", "r²SCAN in our DFT code: both charges' relaxations, the points of both curves, and the searches for lower electronic states (169 atoms): 695 s on 32 vCPUs (AMD EPYC 9755).", "r²SCAN relaxation of the perfect supercell, and band edges in the primitive cell, in our DFT code (168 atoms): 9 s on 32 vCPUs (AMD EPYC)."]}